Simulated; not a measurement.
{"formula": "(N2H6)(HPO3F)2", "space_group": "C2/c", "property": "refractive index and optical absorption", "method": {"name": "r²SCAN+rVV10 by independent particles, moved to HSE06's gap, without excitons, local fields, phonons or spin–orbit coupling", "program": "dft", "known_error": "In our tests on three crystals of molecules or rare-gas atoms the refractive index was 6 to 9% too high, partly because their relaxed cells are denser than the measured ones."}, "notes": ["The onsets rest on HSE06's gap, which is too narrow in such crystals, and leave out excitons, which lower a real edge and so take back much of that error, or reverse it. In our two tests, that gap lay 0.3 and 0.4 eV above the measured edge of absorption.", "The remaining notes are on the crystal's structure and ground state.", "In a crystal of molecules, the gap in r²SCAN+rVV10 was typically 35 to 45% narrower than by G₀W₀ in our tests."], "values": {"refractive_index_at_long_wavelengths": 1.49, "electronic_permittivity": 2.23, "refractive_index_at_589_nm": 1.5, "refractive_index_at_589_nm_by_polarisation": {"perpendicular to the bc plane": 1.46, "along c": 1.52, "along b": 1.53}, "birefringence_at_long_wavelengths": 0.066, "birefringence_at_589_nm": 0.069, "abbe_number": 91, "onset_of_direct_absorption_at_1_per_μm_eV": 8.4, "onset_above_band_gap_eV": 0.68, "onset_of_direct_absorption_at_10_per_μm_eV": 9.49, "direct_absorption_at_589_nm_per_μm": 0, "efficiency_of_an_ideal_solar_cell_0.5_μm_thick_by_direct_absorption_percent": 0.0}, "structure": {"cell": {"a": 13.726, "b": 6.985, "c": 7.958, "beta": 95.73}, "sites": [["N", "8f", 0.0526, 0.1638, 0.2567], ["H", "8f", 0.0765, 0.294, 0.2098], ["H", "8f", 0.0774, 0.0484, 0.1864], ["H", "8f", 0.0797, 0.1499, 0.3856], ["H", "8f", 0.1134, 0.378, 0.9551], ["P", "8f", 0.1385, 0.3107, 0.6889], ["O", "8f", 0.1118, 0.1371, 0.5838], ["O", "8f", 0.1046, 0.4987, 0.1196], ["O", "8f", 0.1107, 0.2711, 0.8702], ["F", "8f", 0.2535, 0.3199, 0.712]], "relaxed_in": "r²SCAN+rVV10", "starting_structure": "a measured one from the Crystallography Open Database"}, "ground_state": {"method": "r²SCAN+rVV10", "program": "dft", "energy_above_hull_meV_per_atom": 63, "magnetic_order": "none"}, "notes_on_the_results": {"notes": ["Every transition is moved up by 1.34 eV, which makes the least direct gap 7.81 eV, as in HSE06. The band gap in HSE06 is 7.72 eV, and without phonons nothing is absorbed between the two.", "The transition across r²SCAN+rVV10's least direct gap, at Γ, is weak: its Kane energy 2|p|²/m is 0.02 eV, as a mean over polarisations. That is summed over the 2 transitions within about 0.03 eV of the lowest. The first transition at that point whose mean Kane energy is 1 eV or more lies 1.43 eV higher.", "Direct absorption that is under 1 per μm, but can still matter in a thick piece, begins at the least direct gap of 7.81 eV.", "Some polarisation reaches 1 per μm at 8.20 eV, and at 8.76 eV all of them do, a spread of 0.56 eV. The first polarisation lies along b and the last at 29° from a, 90° apart.", "Up to 15 eV, the mean ε₂, smoothed by 0.1 eV, has peaks of 3.0 at 12.5 eV and 2.3 at 14.2 eV."]}, "run_times": {"this_property": ["HSE06 single point with band energies (40 atoms, 18 k-points, bands at 5 k-points): 19 s on 16 vCPUs (AMD EPYC).", "r²SCAN+rVV10 single point with independent-particle optics (40 atoms, 48 k-points, 178 bands, k·p interpolation between the k-points): 38 s on 16 vCPUs (AMD EPYC).", "r²SCAN+rVV10 single point with independent-particle optics (40 atoms, 48 k-points, 1 k-point for the optics, 69 empty bands): 28 s on 16 vCPUs (Intel Xeon).", "Together these used 23 vCPU-minutes."]}}